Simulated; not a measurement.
{"formula": "Ba9In4H", "space_group": "I4/m", "property": "electric field gradients and quadrupole couplings", "method": {"name": "r²SCAN", "program": "dft", "known_error": "These runs use the DFT code's usual PAW data, as the ground state did."}, "notes": ["The gradients are for atoms at rest. Vzz is the tensor's principal value of largest size. A coupling is the size of eQVzz/h, for the isotope's tabulated quadrupole moment Q (Stone, IAEA, INDC(NDS)-0833, 2021). A site's number counts its element's sites in the structure's order.", "Spin–orbit coupling is left out, which can move the gradients at and beside In. In our tests it moved some heavy elements' by next to nothing, and Bi's in Bi₂Se₃ by over half.", "The gradients are those of the magnetic state, whose order, uneven filling of the orbitals or slight distortion can give a site a gradient or an asymmetry that the structure's symmetry forbids. Where it makes a site's atoms differ, the largest is given. An NQR line leaves out the hyperfine field of that order, which would split it.", "Our tests had no ²H."], "caution": "Some of these results are doubtful; see the notes after them.", "structure": {"cell": {"a": 14.068, "c": 5.953}, "sites": [["Ba", "2a", 0, 0, 0], ["Ba", "8h", 0.1157, 0.3702, 0], ["Ba", "8h", 0.3172, 0.6079, 0], ["In", "8h", 0.0993, 0.7613, 0], ["H", "2b", 0, 0, 0.5]], "relaxed_in": "r²SCAN", "starting_structure": "a calculated one from the Materials Project"}, "values": {"sites": {"Ba1": {"Vzz_1e21_V_per_m2": 9.61, "asymmetry": 0.0, "isotope": "137Ba", "quadrupole_coupling_size_MHz": 54.8, "highest_NQR_line_MHz": 27.4}, "Ba2": {"Vzz_1e21_V_per_m2": 5.18, "asymmetry": 0.39, "isotope": "137Ba", "quadrupole_coupling_size_MHz": 29.5, "highest_NQR_line_MHz": 15.1}, "Ba3": {"Vzz_1e21_V_per_m2": 4.18, "asymmetry": 0.05, "isotope": "137Ba", "quadrupole_coupling_size_MHz": 23.8, "highest_NQR_line_MHz": 11.9}, "In": {"Vzz_1e21_V_per_m2": 5.31, "asymmetry": 0.56, "Vzz_axis": "at right angles to c", "isotope": "115In", "quadrupole_coupling_size_MHz": 99.1, "highest_NQR_line_MHz": 16.1}, "H": {"Vzz_1e21_V_per_m2": 0.01}}}, "ground_state": {"method": "r²SCAN", "program": "dft", "energy_above_hull_meV_per_atom": 3, "magnetic_order": "ferromagnetic", "kind_of_order_is_decided_in_this_method": false}, "notes_on_the_results": {"notes": ["By Löwdin's projections in the DFT code, In's p orbital along the axis of Vzz holds 0.75 electrons, and the two across it 0.81 each on average. These counts move charge from anions to cations, so they compare only between sites with like neighbours, and to about 0.03 electron. In our tests an imbalance of under 0.2 electron followed the gradient poorly.", "At Ba1, Ba2, Ba3 and H, a coarser mesh of k-points may change the gradient by up to a quarter, or by 0.04 × 10²¹ V/m² where it is small.", "At H the asymmetry comes out as 0.00, and 2H's coupling and highest NQR line as 0.001 and 0.0008 MHz. Only Vzz is given as a value, and it shows only that the gradient is near zero, since in a metal so small a one may be mostly the k-mesh's noise.", "The remaining notes are on the crystal's structure and ground state.", "The magnetic order is undecided, since the lowest states are too close to rank with confidence. DFT often gives a metal weak moments that the real one lacks, so this one's may not be real."]}, "run_times": {"this_property": ["r²SCAN single point with electric field gradients (14 atoms, 375 k-points, spin-polarised): 2.8 min on 16 vCPUs (Intel Xeon).", "r²SCAN single point with electric field gradients on a coarser k-mesh as a check (14 atoms, 160 k-points, spin-polarised): 2.5 min on 4 vCPUs (Intel Xeon).", "r²SCAN single point (14 atoms, 160 k-points, spin-polarised): 8.8 min on 16 vCPUs (AMD EPYC).", "Together these used 3.3 vCPU-hours."]}}